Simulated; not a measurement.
{"formula": "W7MoSe16", "space_group": "P-6m2", "property": "thermal expansion", "method": {"name": "the quasi-harmonic approximation to first order (Grüneisen's relation), by finite displacements in r²SCAN+rVV10", "program": "The DFT code for the forces and stresses, with our own scripts for the phonons and their sums", "known_error": "In our test of r²SCAN+rVV10 on four simple layered crystals whose results were settled, none of them a halide, a metal or a magnet, the mean coefficient was up to 15% from the measured one, and an axis's up to a third."}, "notes": ["The values leave out spin–orbit coupling."], "caution": "The crystal's structure or ground state is in some doubt; see the notes after the results.", "values": {"mean_linear_expansion_at_300_K_1e-6_per_K": null}, "structure": {"cell": {"a": 6.602, "c": 13.143}, "sites": [["W", "1a", 0, 0, 0], ["W", "3j", 0.5, 0.5, 0], ["W", "3k", 0.8327, 0.1673, 0.5], ["Mo", "1d", "1/3", "2/3", 0.5], ["Se", "2g", 0, 0, 0.3737], ["Se", "2h", "1/3", "2/3", 0.1267], ["Se", "6n", 0.5001, 0.4999, 0.3734], ["Se", "6n", 0.8333, 0.1667, 0.1267]], "relaxed_in": "r²SCAN+rVV10", "starting_structure": "an ordered model of a disordered alloy, made by putting other elements into a structure from the Materials Project or the Crystallography Open Database and relaxing it with the learned potential PET-OMat"}, "ground_state": {"method": "r²SCAN+rVV10", "program": "dft", "energy_above_hull_meV_per_atom": 0, "magnetic_order": "none"}, "notes_on_the_results": {"notes": ["The expansion isn't settled, since its wavevectors have to be checked by a finer set, which would probably take longer than a run is given here. The numbers that follow may be far off, and aren't counted as results. The phonons are frozen waves at the 2 distinct wavevectors of a superlattice 13.1 Å across, in supercells of up to 48 atoms, with the crystal pulled and pushed by up to 0.8%. The modes that bend and part the layers lie in a small part of the zone, so our own scripts interpolate the force constants to a dense mesh, leaving out the long-range field of any polar mode.", "At 300 K the mean linear coefficient is 7.6 × 10⁻⁶/K: 6.6 across c and 9.8 along c. The mean coefficient is 5.4 at 100 K, 7.2 at 200 K, 7.8 at 400 K, 7.9 at 500 K, 8.0 at 700 K, 8.0 at 1000 K and 8.1 at 1300 K, and averages 7.9 from 300 to 1000 K. The modes and the stiffness are kept as at 0 K, so above 300 K a real crystal's coefficient usually rises further than these do.", "At 300 K the coefficient is the mean Grüneisen parameter, 0.47, times the heat capacity, 1.85 J/(K cm³), over three times the bulk modulus, 38.1 GPa by Reuss's bound, all at the volume that zero-point motion gives at 0 K. The first two multiply to the thermal pressure coefficient, by which the pressure rises at fixed volume: 0.87 MPa/K. The full quasi-harmonic approximation, which lets the crystal soften as it swells, gives 8.1 × 10⁻⁶/K, and in insulators tends to overshoot. Here the full approximation takes each frequency as a straight line in the strain. In our test on seven cubic crystals, a fifth to a third of its rise over the first-order value came from that simplification.", "The lowest third of the modes, at 102 cm⁻¹ on average and with 50% of their kinetic energy on W, have a Grüneisen parameter of 0.75, and add 4.3 × 10⁻⁶/K to the mean coefficient. For the middle third (209 cm⁻¹, 97% on Se) those are 0.34 and 1.8, and for the highest (264 cm⁻¹, 57% on Se) 0.31 and 1.6. Each parameter may be off by 0.4 or more. No mode at these wavevectors has a negative Grüneisen parameter.", "If the cell were held, the thermal pressure would grow by 1.69 across c and 0.60 along c, in MPa/K. The compliances that turn that into strain, at the volume of 0 K, are S₁₁ + S₁₂ = 4.21, S₁₃ = −0.96 and S₃₃ = 21.7 per TPa.", "Zero-point motion changes the static crystal's volume by +0.26%, and warming to 300 K by a further +0.51%, which makes 20.83 Å³ per atom. That takes the bulk modulus from the static crystal's 38.9 GPa to 36.1. The heat capacity at 300 K is 23.1 J/(K·mol of atoms) at constant volume, and 23.1 at constant pressure.", "The calculated modes' frequencies follow, in cm⁻¹ at the volume of 0 K, with each one's Grüneisen parameter under an even pressure in brackets. At Γ: 2 × 22 (6.49), 38 (8.30), 98 (0.20), 2 × 99 (0.26), 101 (0.52), 2 × 103 (0.47), 2 × 121 (0.29), 124 (0.39), 2 × 127 (0.70), 129 (0.10), 2 × 130 (0.18), 132 (0.30), 139 (0.62), 2 × 144 (0.23), 2 × 173 (0.22), 2 × 175 (0.30), 2 × 191 (0.25), 192 (0.23), 2 × 194 (0.33), 194 (0.35), 2 × 210 (0.30), 211 (0.29), 2 × 216 (0.59), 217 (0.61), 226 (0.38), 2 × 231 (0.35), 231 (0.37), 2 × 232 (0.39), 240 (0.27), 2 × 241 (0.28), 241 (0.30), 2 × 243 (0.26), 2 × 247 (0.21), 250 (0.17), 254 (0.42), 2 × 257 (0.36), 2 × 257 (0.28), 259 (0.35), 2 × 259 (0.36), 265 (0.33), 2 × 266 (0.35), 266 (0.37), 280 (0.32), 2 × 291 (0.32), 308 (0.23), 333 (0.24). At M: 66 (1.39), 68 (1.37), 69 (1.33), 71 (1.37), 74 (0.33), 76 (0.39), 77 (0.82), 80 (0.75), 110 (0.24), 111 (0.31), 111 (0.34), 112 (0.44), 113 (0.48), 113 (0.36), 114 (0.53), 115 (0.42), 116 (0.48), 118 (0.72), 122 (0.37), 124 (0.69), 128 (0.30), 129 (0.32), 137 (0.31), 140 (0.38), 182 (0.25), 184 (0.21), 186 (0.30), 186 (0.32), 202 (0.30), 203 (0.28), 204 (0.29), 206 (0.41), 206 (0.42), 207 (0.25), 209 (0.40), 210 (0.43), 211 (0.30), 212 (0.26), 215 (0.34), 2 × 217 (0.54), 219 (0.29), 220 (0.35), 221 (0.39), 223 (0.30), 225 (0.28), 225 (0.32), 227 (0.31), 244 (0.25), 2 × 245 (0.24), 247 (0.28), 249 (0.31), 249 (0.32), 253 (0.35), 2 × 255 (0.35), 255 (0.32), 256 (0.29), 261 (0.28), 261 (0.34), 262 (0.34), 262 (0.37), 264 (0.22), 266 (0.31), 267 (0.37), 279 (0.28), 280 (0.29), 281 (0.30), 290 (0.32), 295 (0.31), 322 (0.28).", "In DFT the crystal has no imaginary mode at the wavevectors that were calculated for these numbers, at the volume that it has at rest. It is stable throughout the zone in the learned potentials PET-OMAD and PET-MAD, on structures that the potentials relaxed and DFT didn't. Left out are defects, melting and other changes of phase, and any anharmonicity beyond the modes' shift with strain.", "A separate calculation of its harmonic spectrum, by frozen waves, found no imaginary mode at its own wavevectors.", "The remaining notes are on the crystal's structure and ground state.", "At its size, the gap in r²SCAN+rVV10 is typically 20 to 40% too narrow, by our tests, and can be under half the real one."]}, "run_times": {"this_property": ["The learned potential PET-OMAD, relaxation, and quasi-harmonic phonons in supercells (24-atom unit cell): 3.7 min on 4 vCPUs (AMD EPYC).", "The learned potential PET-MAD, relaxation, and quasi-harmonic phonons in supercells (24-atom unit cell): 3.9 min on 4 vCPUs (Intel Xeon).", "The learned potential PET-OMat, relaxation (24 atoms): 13 s on 4 vCPUs (Intel Xeon).", "r²SCAN+rVV10 single point, 26 runs (24 atoms, 75 k-points): 26 to 73 s each on 4 vCPUs, summing to 21 min.", "r²SCAN+rVV10 single point, 168 runs: from 18 s (24 atoms, 60 k-points) to 96 s (48 atoms, 24 k-points) on 16 vCPUs, summing to 2.3 h.", "Together these used 39 vCPU-hours."]}}